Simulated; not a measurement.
{"formula": "Os2Si3", "space_group": "Pbcn", "property": "relaxed structure and ground state", "method": {"name": "BEEF-vdW", "program": "VASP 6.6.1", "in_general": "The crystal is relaxed with density functional theory in VASP, a plane-wave PAW code, using BEEF-vdW, a nonlocal van der Waals functional that was trained on molecules, solids and surfaces, with spin. DFT starts from a learned potential's guess (PET-MAD or PET-OMat) where that lies near the starting structure, and from the starting structure too where the guess goes far. A few collinear magnetic orders are tried wherever a moment survives, and the relaxation keeps the starting symmetry unless such an order lowers it. All this is at 0 K, for perfectly ordered crystals, without zero-point energy, spin–orbit coupling or a Hubbard U. VASP gives the energies, forces and stresses, and our own optimiser moves the atoms and the cell, with the stress corrected for the finite cutoff."}, "structure": {"cell": {"a": 11.226, "b": 9.022, "c": 5.62}, "sites": [["Os", "4c", 0, 0.0382, 0.25], ["Os", "4c", 0, 0.5761, 0.25], ["Os", "8d", 0.2452, 0.1867, 0.2378], ["Si", "8d", 0.0734, 0.2052, 0.9431], ["Si", "8d", 0.131, 0.3936, 0.395], ["Si", "8d", 0.1815, 0.0634, 0.591]], "relaxed_in": "BEEF-vdW", "starting_structure": "a calculated one from the Materials Project", "before_relaxation": {"space_group": "Pbcn", "cell": {"a": 11.195, "b": 8.966, "c": 5.598}, "sites": [["Os", "4c", 0, 0.0371, 0.25], ["Os", "4c", 0, 0.577, 0.25], ["Os", "8d", 0.2448, 0.1872, 0.2374], ["Si", "8d", 0.0745, 0.2043, 0.9418], ["Si", "8d", 0.1312, 0.3951, 0.397], ["Si", "8d", 0.1809, 0.0633, 0.5894]]}}, "values": {"volume_Å3_per_atom": 14.23, "density_g_per_cm3": 10.84, "formation_energy_eV_per_atom": -0.406, "band_gap_eV": 0.86, "least_direct_gap_eV": 0.86, "magnetic_order": "none"}, "notes_on_the_results": {"notes": ["Relaxed Os₂Si₃: space group Pbcn, 40 atoms in the primitive cell, 14.23 Å³ per atom, 10.84 g/cm³", "Neighbours: Os1 has 8 Si at 2.41 to 2.81 Å and 4 Os (2 at 2.89 and 2 at 3.06 Å). Os2 has 6 Si (2 at 2.35, 2 at 2.40 and 2 at 2.49 Å) and 4 Os (2 at 3.03 and 2 at 3.13 Å). Os3 has 7 Si at 2.39 to 2.55 Å and 4 Os (1 at 3.03, 2 at 3.04 and 1 at 3.06 Å). Si1 has 5 Os at 2.40 to 2.59 Å and 3 Si (1 at 2.65, 1 at 2.73 and 1 at 2.84 Å). Si2 has 4 Os at 2.35 to 2.49 Å and 2 Si at 2.74 and 2.83 Å. Si3 has 5 Os at 2.39 to 2.81 Å and 4 Si at 2.65 to 2.84 Å.", "Formation energy: −0.406 eV per atom, from hcp Os (space group P6_3/mmc) and Si (space group Fd-3m).", "Magnetism: no moments survive from a start with parallel spins.", "Band gap (BEEF-vdW): 0.86 eV, direct, at Γ."]}, "run_times": {"this_calculation": ["The learned potential PET-MAD, first guess at the structure, which DFT may not use (40 atoms): 28 s on 4 vCPUs (AMD EPYC).", "VASP, BEEF-vdW single point, 2 runs (40 atoms): 3.1 min (8 k-points, spin-polarised, light settings) and 4.4 min (32 k-points) on 32 vCPUs (AMD EPYC).", "The learned potential PET-OMat, finite-difference Hessian to precondition DFT's relaxation (40 atoms): 10 s on 4 vCPUs (Intel Xeon).", "VASP, BEEF-vdW relaxation (40 atoms, 16 k-points, 4 steps): 10 min on 32 vCPUs (AMD EPYC).", "VASP, BEEF-vdW single point with band energies (40 atoms, 32 k-points, bands at 84 k-points): 16 min on 32 vCPUs (AMD EPYC).", "Together these used 18 vCPU-hours."]}}